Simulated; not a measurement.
{"formula": "CaGaAlS4", "space_group": "Cmcm", "property": "effective masses", "method": {"name": "r²SCAN without spin–orbit coupling or phonons, as the bare bands' conductivity masses, averaged over each edge's carriers at 300 K", "program": "The DFT code and BoltzTraP2 26.3.1", "known_error": "In our tests against HSE06 with spin–orbit coupling, r²SCAN's mean masses were 8% off for the electrons of 12 semiconductors and 13% off for the holes of nine, which were mostly too light."}, "notes": ["A carrier's mass is the harmonic mean over directions.", "The distance to the next band is the least at one k-point, among the states within 0.1 eV of the edge.", "Coordinates of k are in the reciprocal axes of the conventional cell.", "The remaining notes are on the crystal's structure and ground state.", "The gap in r²SCAN is typically 20 to 30% too narrow, by our tests."], "structure": {"cell": {"a": 7.548, "b": 11.313, "c": 7.469}, "sites": [["Ca", "4a", 0, 0, 0], ["Ga", "4c", 0, 0.3591, 0.25], ["Al", "4c", 0, 0.6378, 0.25], ["S", "8f", 0, 0.2481, 0.5028], ["S", "8g", 0.2218, 0.5009, 0.25]], "relaxed_in": "r²SCAN", "starting_structure": "a calculated one from the Alexandria database"}, "values": {"electron_mass_mₑ": 0.51, "electron_masses_by_direction_mₑ": {"along a": 0.49, "along c": 0.49, "along b": 0.57}, "electron_density_of_states_mass_mₑ": 0.5, "effective_density_of_conduction_states_at_300_K_per_cm3": 9e+18, "conduction_bottom_at": "zone-boundary point k = (0, 1, 0)", "distance_to_the_next_conduction_band_eV": 0.86, "hole_mass_mₑ": 1.4, "hole_masses_by_direction_mₑ": {"along a": 0.57, "along c": 3.0, "along b": 18}, "hole_density_of_states_mass_mₑ": 2.8, "effective_density_of_valence_states_at_300_K_per_cm3": 1.2e+20, "valence_top_at": "Γ", "distance_to_the_next_valence_band_eV": 0.09}, "ground_state": {"method": "r²SCAN", "program": "dft", "energy_above_hull_meV_per_atom": 54, "magnetic_order": "none"}, "run_times": {"this_property": ["r²SCAN single point with band energies (14 atoms, 36 k-points, bands at 39 k-points): 27 s on 4 vCPUs (AMD EPYC).", "r²SCAN single point with band energies, 4 runs (14 atoms, 36 k-points): from 10 s (bands at 183 k-points) to 17 s (bands at 320 k-points) on 16 vCPUs (AMD EPYC), summing to 55 s.", "BoltzTraP2, band interpolation and Boltzmann transport (14 atoms, 3 bands, 442 irreducible k-points): 4 s on 4 vCPUs (AMD EPYC).", "Together these used 17 vCPU-minutes."]}}